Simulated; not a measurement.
{"material": "P2₁3 PtAl(100) on P4₂/mnm MoO₂(001)", "family": "joints between two conductors", "design": {"substrate": "MoO2 P4_2/mnm", "film": "PtAl", "fit": 1}, "method": "One abrupt interface between two stoichiometric slabs in vacuum, at 0 K, with the film strained to the substrate. Indices are on the axes of each space group's standard setting. Each crystal was relaxed beforehand in r²SCAN+rVV10 in VASP. The learned potential PET-MAD ranked its faces and endings, and with D3 chose the arrangement, and but for magnetic metals and some other magnets set the film's thinning and inner displacements and each slab's far face, which DFT holds as they are. r²SCAN+rVV10 in our DFT code (PAW, 480 eV, dipole correction) relaxed up to 6 Å on each side of the interface, and the same atoms of each slab alone, for up to three pairs of endings. The values are those of the pair with the highest work of separation less the cost of its two cuts, which is the potential's less what the bare slabs gain in DFT.", "check_against_measurements": {"summary": "The works were compared with published values for 30 pairs. The 6 pairs of solid elements, whose values rest on estimated surface energies, were 0.27 J/m² off (root mean square), but the 24 of a metal on a carbide, nitride or boride, mostly measured as liquid drops and then raised by 28% (the median by which the solid metals' calculated surface energies exceed their liquids' measured surface tensions), were 1.3 J/m² too high on average, and their differences hardly beat predicting none (1.15 against 1.26 J/m²). The work functions of 41 faces, nearly all of elements, were 0.31 eV off, and 0.11 eV too low on average. Works between other compounds, and the distance, are unchecked. About a fifth of the library was added after this comparison: most of its magnets, ordered alloys and semimetals, every crystal of over 24 atoms, and those with Pr, Nd or a noble gas.", "properties": {"work of separation": {"bar": "missed, with an error in a change of 1.18 J/m², against a bar of 0.45 and 1.44 for predicting no change", "least_change_taken_as_resolved": "1.45 J/m²"}, "contact potential": {"bar": "missed, with an error in a change of 0.41 eV, against a bar of 0.30 and 0.82 for predicting no change", "least_change_taken_as_resolved": "0.45 eV"}}}, "warnings": ["MoO₂ is taken to have no magnetic order, and so has no spin here, whether or not r²SCAN would give it a moment.", "Nothing tests how far the two crystals would react in time, or whether this interface could be grown. Other faces, endings or oxygen contents can give very different values."], "substrate": {"formula": "MoO2", "space_group": "P4_2/mnm", "lattice_lengths_A": [4.912, 4.912, 2.706], "face": "(001)", "cells_in_the_ending": 1, "outer_planes_before_relaxing": "MoO₂, MoO₂ at 1.4 Å, MoO₂ at 2.7 Å", "on_the_relaxed_bare_face": "each element's outermost atom lies at a depth of 0.0 Å for O and 0.2 Å for Mo", "bare_work_function_eV": 4.28}, "film": {"formula": "PtAl", "space_group": "P2_13", "lattice_lengths_A": [4.869, 4.869, 4.869], "face": "(100)", "cells_in_the_ending": 1, "outer_planes_before_relaxing": "PtAl, PtAl at 0.9 Å, PtAl at 2.4 Å", "on_the_relaxed_bare_face": "each element's outermost atom lies at a depth of 0.0 Å for Al and 0.0 Å for Pt", "note": "The lattice lengths are the unstrained crystal's, and the bare levels the strained film's.", "bare_work_function_eV": 4.58}, "fit": "1 cell of PtAl(100) on 1 of MoO₂(001), with [001] along [100], in 24.1 Å² and 47 atoms; the film is strained by +0.9% and +0.9% in the plane and −0.6% along its normal", "values": {"work_of_separation_J_per_m2": 2.32, "shortest_distance_across_A": 1.8, "contact_potential_eV": 0.31}, "standard_errors": {}, "definitions": {"work_of_separation_J_per_m2": "The energy to part the interface into two relaxed slabs, with the film still strained.", "shortest_distance_across_A": "The shortest distance between an atom of the substrate and one of the film.", "contact_potential_eV": "The film's work function less the substrate's, on the bare faces that join."}, "search": ["the learned potential PET-MAD, with D3's dispersion, relaxed 32 placings, and has a work of separation of 2.45 J/m² for this one", "MoO₂ ends, before relaxing and in one cell of its face, in MoO₂, MoO₂ at 1.4 Å, MoO₂ at 2.7 Å", "PtAl ends, before relaxing and in one cell of its face, in PtAl, PtAl at 0.9 Å, PtAl at 2.4 Å", "PtAl is chiral, and the search may have laid it in either hand"], "other_endings": [], "bonding": "shortest distance across 1.80 Å (Al–O, the film's atom first); contacts within 1.17 times their covalent radii and 0.7 Å of both atoms' shortest: Al–O 4.1 per nm² at 1.80 Å, Pt–Mo 8.3 per nm² at 2.69–2.75 Å, Al–Mo 4.1 per nm² at 3.20 Å", "structure": {"cell_A": [[4.912, 0.0, 0.0], [0.0, 4.912, 0.0], [0.0, 0.0, 38.4]], "symbols": "Mo O O Mo O O Mo O O Mo O O Mo O O Mo O O Mo O O Mo O O Mo O O Pt Al Al Pt Pt Al Al Pt Pt Al Al Pt Pt Al Al Pt Pt Al Al Pt", "substrate_atoms": 27, "positions_from_the_learned_potential_A": [[4.91, 4.91, 7.89], [3.61, 3.61, 7.64], [1.31, 1.31, 7.65], [2.45, 2.45, 9.0], [3.82, 1.09, 9.05], [1.09, 3.82, 9.04], [0.0, 4.91, 10.34], [3.54, 3.53, 10.33], [1.38, 1.38, 10.33], [2.46, 2.45, 11.56], [3.85, 1.06, 11.74], [1.06, 3.85, 11.74], [0.0, 0.0, 13.15], [3.53, 3.53, 13.15], [1.38, 1.38, 13.15], [2.46, 2.46, 14.61], [3.87, 1.09, 14.5], [1.05, 3.84, 14.5], [0.0, 0.01, 15.92], [3.5, 3.59, 15.85], [1.42, 1.32, 15.85], [2.46, 2.45, 17.13], [3.92, 1.18, 17.24], [1.03, 3.78, 17.24], [4.83, 4.81, 18.46], [3.46, 3.59, 18.43], [1.53, 1.3, 18.52], [4.3, 1.04, 30.71], [3.43, 3.45, 30.76], [1.88, 1.07, 30.05], [0.97, 3.54, 29.97], [3.4, 4.43, 28.37], [4.36, 2.0, 28.43], [0.96, 4.42, 27.55], [1.9, 1.96, 27.54], [4.36, 1.03, 26.03], [3.42, 3.48, 26.02], [1.91, 1.02, 25.15], [0.96, 3.47, 25.13], [3.42, 4.42, 23.63], [4.36, 1.97, 23.59], [0.94, 4.49, 22.77], [1.91, 1.93, 22.74], [4.3, 1.03, 21.09], [3.4, 3.49, 21.11], [1.91, 1.02, 20.24], [0.96, 3.49, 20.57]], "relaxed_positions_A": [[4.91, 4.91, 7.89], [3.61, 3.61, 7.64], [1.31, 1.31, 7.65], [2.45, 2.45, 9.0], [3.82, 1.09, 9.05], [1.09, 3.82, 9.04], [0.0, 4.91, 10.34], [3.54, 3.53, 10.33], [1.38, 1.38, 10.33], [2.46, 2.45, 11.56], [3.85, 1.06, 11.74], [1.06, 3.85, 11.74], [0.0, 0.0, 13.15], [3.53, 3.53, 13.15], [1.38, 1.38, 13.15], [2.46, 2.46, 14.56], [3.84, 1.1, 14.46], [1.07, 3.81, 14.47], [0.02, 0.01, 15.77], [3.51, 3.57, 15.82], [1.39, 1.33, 15.82], [2.44, 2.46, 17.08], [3.91, 1.13, 17.15], [1.0, 3.79, 17.17], [4.79, 4.84, 18.51], [3.47, 3.61, 18.4], [1.52, 1.29, 18.48], [4.33, 0.97, 30.64], [3.46, 3.38, 30.68], [1.91, 1.0, 29.98], [1.0, 3.47, 29.89], [3.42, 4.36, 28.29], [4.39, 1.93, 28.35], [0.98, 4.35, 27.47], [1.92, 1.88, 27.46], [4.39, 0.96, 25.96], [3.45, 3.41, 25.95], [1.93, 0.94, 25.08], [0.99, 3.4, 25.07], [3.45, 4.33, 23.54], [4.38, 1.88, 23.51], [0.99, 4.37, 22.7], [1.93, 1.83, 22.66], [4.36, 0.93, 21.03], [3.44, 3.39, 21.02], [1.98, 0.91, 20.18], [1.01, 3.39, 20.47]], "largest_force_eV_per_A": 0.067}, "run_times": ["structure search with the learned potential PET-MAD and D3 (47 atoms): 175 s on 16 vCPUs (AMD EPYC).", "r²SCAN+rVV10 relaxation of a slab in our DFT code, 3 runs (20 to 47 atoms): 18 to 106 s each on 16 vCPUs (AMD EPYC).", "r²SCAN+rVV10 single point of a slab in our DFT code, 3 runs (20 to 47 atoms): 21 to 94 s each on 16 vCPUs (AMD EPYC)."]}